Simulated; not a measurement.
{"material": "amorphous Fe₆₂B₃₃W₅", "nominal_atomic_percent": {"B": 33.0, "Fe": 62.0, "W": 5.0}, "how_its_cells_were_made": "The learned potential PET-OMat-S 1.0 cooled 4 melts of about 100 atoms (starting temperature 2500 to 2700 K) at 68 to 74 K/ps, with its pressure corrected to DFT's, to 45% of their starting temperature, and then to 300 K in a few ps. VASP, in r²SCAN at one k-point, with collinear spin from a ferromagnetic start, then relaxed each glass's atoms and volume at 0 K. So fast a quench leaves more disorder than a real glass has, and the composition may really crystallise or unmix.", "cell": "Number 1 of 4. One cell's values scatter about the glass's.", "atoms_in_the_cell": {"B": 32, "Fe": 61, "W": 5}, "structure": {"method": "A learned potential's quench, relaxed in r²SCAN by VASP.", "cubic_cell_side_angstrom": 9.884, "positions_angstrom": {"B": [[7.78, 8.39, 8.05], [2.57, 4.79, 3.09], [6.56, 5.39, 7.94], [9.12, 4.07, 3.33], [9.38, 2.33, 2.97], [8.44, 0.85, 5.44], [9.23, 8.06, 6.82], [3.96, 4.36, 6.72], [0.79, 3.94, 9.39], [3.69, 7.99, 3.1], [4.18, 7.55, 6.3], [0.44, 5.5, 0.46], [1.35, 7.37, 5.32], [1.8, 1.35, 5.32], [3.51, 0.91, 0.6], [4.45, 6.89, 0.05], [4.49, 0.84, 4.77], [0.36, 6.6, 6.59], [1.08, 2.27, 1.95], [2.46, 0.04, 9.25], [6.56, 6.17, 1.89], [9.31, 7.77, 2.66], [5.85, 2.9, 1.43], [0.06, 9.28, 1.98], [5.8, 1.35, 8.62], [6.82, 6.99, 5.17], [3.41, 1.32, 6.13], [6.51, 9.55, 2.65], [5.92, 4.1, 4.19], [1.26, 2.9, 7.94], [1.76, 8.33, 9.4], [3.81, 5.14, 0.23]], "Fe": [[4.24, 2.91, 0.23], [7.13, 2.61, 9.77], [2.51, 6.08, 6.7], [9.32, 2.29, 8.62], [0.34, 9.49, 5.41], [3.42, 8.55, 0.82], [5.87, 4.88, 0.2], [9.88, 4.82, 5.26], [1.79, 0.19, 1.41], [5.34, 2.33, 3.36], [7.75, 2.78, 4.56], [5.15, 2.64, 5.81], [3.57, 8.24, 8.18], [5.35, 6.17, 3.66], [2.32, 3.22, 6.22], [9.84, 2.31, 6.08], [5.53, 0.81, 0.99], [7.2, 1.65, 6.93], [9.08, 0.13, 7.37], [2.1, 4.23, 1.16], [6.91, 6.88, 9.43], [8.13, 6.26, 6.76], [9.2, 7.31, 4.7], [1.64, 0.91, 7.41], [0.66, 5.76, 2.91], [7.56, 0.44, 9.06], [7.83, 3.9, 6.77], [5.68, 5.28, 5.95], [4.56, 4.44, 2.24], [3.79, 1.36, 8.31], [1.3, 3.34, 3.82], [0.25, 9.73, 9.41], [4.53, 5.89, 8.11], [5.61, 8.88, 9.28], [8.64, 9.81, 3.51], [6.53, 0.65, 4.52], [5.32, 8.42, 4.51], [1.38, 8.36, 7.35], [9.53, 3.67, 1.32], [8.54, 6.14, 1.52], [2.23, 6.32, 9.32], [3.08, 2.26, 2.36], [2.89, 4.06, 8.48], [7.58, 8.84, 5.83], [0.82, 7.55, 1.14], [3.09, 6.48, 4.39], [1.74, 2.06, 9.81], [7.71, 5.29, 4.33], [3.08, 6.41, 1.86], [6.05, 7.45, 7.11], [1.45, 8.24, 3.33], [3.76, 4.15, 4.57], [7.33, 7.66, 3.26], [1.03, 0.86, 3.49], [4.14, 0.1, 2.85], [5.55, 3.52, 8.01], [0.46, 4.75, 7.55], [7.14, 4.18, 2.31], [7.38, 1.65, 2.24], [5.45, 7.93, 1.77], [9.37, 1.23, 1.18]], "W": [[8.37, 4.75, 9.19], [2.92, 9.16, 5.25], [8.0, 8.73, 0.95], [9.55, 7.12, 8.86], [5.22, 9.83, 6.81]]}}, "density": {"method": "The volume that VASP's r²SCAN gave after the learned potential's quench.", "known_error": "Against 31 measured amorphous metals it was 3% high on average, and its root-mean-square error in a change was 9%.", "g_per_cm3": 8.03}}